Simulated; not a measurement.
{"subject": "Diffusion of H along the Σ9 (111)/(-1-15)[1-10] asymmetric tilt boundary of Cu (fcc)", "series": ["Solutes and the host's own atoms diffusing along the Σ9 (111)/(-1-15)[1-10] asymmetric tilt boundary of Cu (fcc), in which the moving element changes", "Diffusion of H along grain boundaries of Cu (fcc), in which the boundary changes", "Diffusion of H along the Σ9 (111)/(-1-15)[1-10] asymmetric tilt boundary of metals, in which the host changes"], "method": "Plane-wave PAW r²SCAN, at a cutoff of 510 eV, with no spin–orbit coupling, zero-point energy, tunnelling or entropy. The periodic cell has 216 sites and one defect, 7.6 Å from its images. Its size is fixed, as are the atoms at its second boundary, 13.3 Å away on one side and 11.8 Å on the other side. The perfect crystal's cell has 108 sites, and meshes that are about as dense. A learned potential proposed the defect's forms and the hops between them, some of several atoms at once, within about 4.5 Å of the boundary. An optimiser of ours then relaxed on r²SCAN's forces the forms that might be lowest, and the forms and saddles of the lowest routes, aiming at 0.03 eV/Å, on 3 k-points and with a Gaussian smearing of 0.25 eV. Those runs had no spin. Hops in which atoms pass from site to site in a ring round the cell were left out. Each relaxed hop was traced from end to end, in steps that move no atom by more than about 0.7 Å, so a short one may have no points but its ends and its top. No frequencies were calculated. Each energy is a single point on 24 k-points, with a search for lower electronic states, extrapolated from a smearing of 0.15 eV. There the program solves a few k-points and interpolates to the rest, and the search's trials take a coarser mesh. The other methods are such single points on r²SCAN's deciding structures, on 24 k-points, scaled to their own volume of Cu: PBEsol (480 eV, lengths × 0.9964) and RPBE (480 eV, lengths × 1.0269). Lengths, charges and moments are r²SCAN's. A route is a chain of hops that carries H on without end, at least partly along the named direction, and its migration barrier is its highest point over that defect's lowest form. Each activation energy counts from the lowest state in its own cell, so where the boundary binds the mover it can have a higher one than the crystal and still carry more. An activation energy adds the cost of forming that defect from the lowest state of H in the same cell, with the host's atoms taken from or given to the perfect crystal. H was made to travel only as an interstitial.", "known_errors": "In random cases without a gap, a second search, twice as hard and on another potential, changed the easiest direction's value by 0.03 eV on average (2% of the mean value), and by over 0.1 eV in 4 of 32, and the other direction's by 0.02 eV on average (1% of the mean value), and by over 0.1 eV in 3 of 32. In tests, mostly of metals' grain boundaries, a new search in a cell of about twice the area changed the easiest direction's value by 0.15 eV on average (8% of the mean value), and by over 0.1 eV in 7 of 12, and the other direction's by 0.13 eV on average (6% of the mean value), and by over 0.1 eV in 3 of 11. One ordered boundary or interface at 0 K isn't a real one, which is more disordered and has many routes.", "lab_check": "This sort missed its lab check, of activation energies in metals. Differences between guests in one metal were off by 0.41 eV, or 148% of their measured size. Differences between metals' self-diffusion were off by 0.50 eV, or 54% of their measured size. Most guests' measurements are of the triple product, which includes segregation, and were compared with the route's top over the guest in the perfect crystal. The median of three of our higher-energy boundaries stood for a polycrystal. Each was taken in its easiest direction, though a real polycrystal needs the harder ones too.", "clean_boundary": {"method": "r²SCAN", "crystal": "fcc", "sigma": 9, "disorientation_deg": 38.94, "energy_J_m2": 0.731, "excess_volume_A": 0.14, "work_of_separation_J_m2": 2.71, "roomiest_hole_radius_A": 1.91, "roomiest_hole_radius_in_the_bulk_A": 1.79, "repeat_in_coincidence_cells": 2, "found_by": "A search of 11,649 trials on interatomic potentials, ranked by the learned PET-MAD, varied the grains' slide, the boundary's number of atoms and its repeat, at the crystal's composition. r²SCAN relaxed the lowest candidates, and this is the lowest of those that ended soundly, or the simplest that ties with it. Another form lies within 3% of its energy. A candidate whose thin grains transformed to their middles fell lower, so this form is metastable in this cell."}, "in_the_perfect_crystal": [{"defect": "H on a site", "searched": {"PET-MAD": {"starts": 5, "forms": 1}, "r²SCAN": {"forms": 1}}, "forms": [{"form": "A", "H": {"neighbours_A": {"Cu": [1.69, 1.69, 1.69]}, "next_atom_beyond_those_A": 2.79, "Voronoi_volume_A3": 10.0, "from_the_nearest_Cu_site_A": 1.2, "Bader_charge_e": -0.24}, "over_the_lowest_form_eV": {"r²SCAN": 0.0}}], "lowest_form_over_the_lowest_state_of_H_here_eV": {"r²SCAN": 0.96, "PBEsol": 1.08, "RPBE": 0.84}}, {"defect": "H as an interstitial", "searched": {"PET-MAD": {"starts": 23, "forms": 2, "paths": 8}, "r²SCAN": {"forms": 2, "paths": 1}}, "forms": [{"form": "A", "H": {"neighbours_A": {"Cu": [1.83, 1.83, 1.83, 1.83, 1.83, 1.83]}, "next_atom_beyond_those_A": 3.11, "Voronoi_volume_A3": 6.1, "Bader_charge_e": -0.28}, "over_the_lowest_form_eV": {"r²SCAN": 0.0}}, {"form": "B", "H": {"neighbours_A": {"Cu": [1.64, 1.64, 1.64, 1.64]}, "next_atom_beyond_those_A": 2.98, "Voronoi_volume_A3": 7.0, "Bader_charge_e": -0.3}, "over_the_lowest_form_eV": {"r²SCAN": 0.21}}], "lowest_form_over_the_lowest_state_of_H_here_eV": {"r²SCAN": 0.0, "PBEsol": 0.0, "RPBE": 0.0}, "main_hops": [{"hop": 1, "between_forms": ["A", "B"], "atoms_that_move_A": [["H", 1.54]], "H_at_the_top": {"neighbours_A": {"Cu": [1.59, 1.59, 1.59]}, "next_atom_beyond_those_A": 2.13, "Voronoi_volume_A3": 6.9, "Bader_charge_e": -0.27}, "top_over_its_two_ends_eV": {"r²SCAN": [0.36, 0.15]}, "top_over_the_lowest_form_eV": {"r²SCAN": 0.36}}], "lowest_route_in_any_direction": {"hops_in_a_repeat": 2, "repeat_A": 2.53, "highest_hop": 1, "migration_barrier_eV": {"r²SCAN": 0.36, "PBEsol": 0.4, "RPBE": 0.31}}}], "at_the_boundary": [{"defect": "H on a site", "searched": {"PET-MAD": {"starts": 42, "forms": 29}, "r²SCAN": {"forms": 5}}, "forms": [{"form": "A", "H": {"height_A": 0.23, "neighbours_A": {"Cu": [1.82, 1.84, 1.84, 1.89, 1.9]}, "next_atom_beyond_those_A": 3.01, "Voronoi_volume_A3": 8.7, "from_the_nearest_Cu_site_A": 1.59, "Bader_charge_e": -0.29}, "over_the_lowest_form_eV": {"r²SCAN": 0.0}}, {"form": "B", "H": {"height_A": 0.16, "neighbours_A": {"Cu": [1.68, 1.71, 1.73]}, "next_atom_beyond_those_A": 2.37, "Voronoi_volume_A3": 9.9, "from_the_nearest_Cu_site_A": 1.09, "Bader_charge_e": -0.25}, "over_the_lowest_form_eV": {"r²SCAN": 0.09}}], "lowest_form_over_the_lowest_state_of_H_here_eV": {"r²SCAN": 0.61, "PBEsol": 0.66, "RPBE": 0.55}}, {"defect": "H as an interstitial", "searched": {"PET-MAD": {"starts": 158, "forms": 89, "paths": 698}, "r²SCAN": {"forms": 28, "paths": 13, "further_tops_looked_at": 63}}, "forms": [{"form": "A", "H": {"height_A": 0.15, "neighbours_A": {"Cu": [1.71, 1.72, 1.72, 1.76]}, "next_atom_beyond_those_A": 2.47, "Voronoi_volume_A3": 7.7, "Bader_charge_e": -0.3}, "over_the_lowest_form_eV": {"r²SCAN": 0.0}}, {"form": "B", "H": {"height_A": 2.36, "neighbours_A": {"Cu": [1.79, 1.79, 1.81, 1.82, 1.85, 2.05]}, "next_atom_beyond_those_A": 3.02, "Voronoi_volume_A3": 6.4, "Bader_charge_e": -0.29}, "over_the_lowest_form_eV": {"r²SCAN": 0.03}}, {"form": "C", "H": {"height_A": 2.97, "neighbours_A": {"Cu": [1.79, 1.79, 1.8, 1.81, 1.91, 2.13]}, "next_atom_beyond_those_A": 3.1, "Voronoi_volume_A3": 6.6, "Bader_charge_e": -0.28}, "over_the_lowest_form_eV": {"r²SCAN": 0.05}}, {"form": "D", "H": {"height_A": 0.06, "neighbours_A": {"Cu": [1.72, 1.73, 1.77, 1.8]}, "next_atom_beyond_those_A": 2.41, "Voronoi_volume_A3": 7.4, "Bader_charge_e": -0.28}, "over_the_lowest_form_eV": {"r²SCAN": 0.06}}, {"form": "E", "H": {"height_A": 1.57, "neighbours_A": {"Cu": [1.71, 1.71, 1.76, 1.77]}, "next_atom_beyond_those_A": 2.42, "Voronoi_volume_A3": 7.4, "Bader_charge_e": -0.29}, "over_the_lowest_form_eV": {"r²SCAN": 0.09}}, {"form": "F", "H": {"height_A": 0.6, "neighbours_A": {"Cu": [1.72, 1.76, 1.76, 1.78]}, "next_atom_beyond_those_A": 2.41, "Voronoi_volume_A3": 7.5, "Bader_charge_e": -0.27}, "over_the_lowest_form_eV": {"r²SCAN": 0.11}}, {"form": "G", "H": {"height_A": 2.56, "neighbours_A": {"Cu": [1.81, 1.82, 1.82, 1.83, 1.83, 1.9]}, "next_atom_beyond_those_A": 3.09, "Voronoi_volume_A3": 6.2, "Bader_charge_e": -0.28}, "over_the_lowest_form_eV": {"r²SCAN": 0.12}}, {"form": "H", "H": {"height_A": 0.59, "neighbours_A": {"Cu": [1.75, 1.83, 1.83, 1.83, 1.83]}, "next_atom_beyond_those_A": 2.47, "Voronoi_volume_A3": 6.8, "Bader_charge_e": -0.25}, "over_the_lowest_form_eV": {"r²SCAN": 0.13}}, {"form": "I", "H": {"height_A": 2.03, "neighbours_A": {"Cu": [1.69, 1.69, 1.7, 1.7]}, "next_atom_beyond_those_A": 2.61, "Voronoi_volume_A3": 7.2, "Bader_charge_e": -0.29}, "over_the_lowest_form_eV": {"r²SCAN": 0.2}}, {"form": "J", "H": {"height_A": 1.91, "neighbours_A": {"Cu": [1.65, 1.66, 1.66, 1.69]}, "next_atom_beyond_those_A": 2.28, "Voronoi_volume_A3": 6.8, "Bader_charge_e": -0.3}, "over_the_lowest_form_eV": {"r²SCAN": 0.29}}], "lowest_form_over_the_lowest_state_of_H_here_eV": {"r²SCAN": 0.0, "PBEsol": 0.0, "RPBE": 0.0}, "main_hops": [{"hop": 1, "between_forms": ["D", "F"], "atoms_that_move_A": [["H", 1.42]], "H_at_the_top": {"height_A": 0.46, "neighbours_A": {"Cu": [1.7, 1.76, 1.79, 2.0, 2.05]}, "next_atom_beyond_those_A": 2.3, "Voronoi_volume_A3": 7.3, "Bader_charge_e": -0.26}, "top_over_its_two_ends_eV": {"r²SCAN": [0.06, 0.01]}, "top_over_the_lowest_form_eV": {"r²SCAN": 0.13}}, {"hop": 2, "between_forms": ["G", "J"], "atoms_that_move_A": [["H", 1.61]], "H_at_the_top": {"height_A": 2.16, "neighbours_A": {"Cu": [1.61, 1.62, 1.62]}, "next_atom_beyond_those_A": 2.16, "Voronoi_volume_A3": 6.9, "Bader_charge_e": -0.26}, "top_over_its_two_ends_eV": {"r²SCAN": [0.33, 0.15]}, "top_over_the_lowest_form_eV": {"r²SCAN": 0.45}}, {"hop": 3, "between_forms": ["J", "B"], "atoms_that_move_A": [["H", 1.73]], "H_at_the_top": {"height_A": 2.2, "neighbours_A": {"Cu": [1.59, 1.59, 1.59]}, "next_atom_beyond_those_A": 2.16, "Voronoi_volume_A3": 6.9, "Bader_charge_e": -0.27}, "top_over_its_two_ends_eV": {"r²SCAN": [0.17, 0.44]}, "top_over_the_lowest_form_eV": {"r²SCAN": 0.47}}, {"hop": 4, "between_forms": ["G", "I"], "atoms_that_move_A": [["H", 1.87]], "H_at_the_top": {"height_A": 2.25, "neighbours_A": {"Cu": [1.57, 1.57, 1.58]}, "next_atom_beyond_those_A": 2.27, "Voronoi_volume_A3": 7.0, "Bader_charge_e": -0.28}, "top_over_its_two_ends_eV": {"r²SCAN": [0.4, 0.32]}, "top_over_the_lowest_form_eV": {"r²SCAN": 0.52}}, {"hop": 5, "between_forms": ["H", "D"], "atoms_that_move_A": [["H", 2.95]], "H_at_the_top": {"height_A": 0.22, "neighbours_A": {"Cu": [1.55, 1.55, 1.57]}, "next_atom_beyond_those_A": 2.29, "Voronoi_volume_A3": 7.3, "Bader_charge_e": -0.27}, "top_over_its_two_ends_eV": {"r²SCAN": [0.41, 0.48]}, "top_over_the_lowest_form_eV": {"r²SCAN": 0.54}}], "lowest_route_along_[1-10]": {"hops_in_a_repeat": 2, "repeat_A": {"[1-10]": 2.53, "[11-2]": 0.0}, "highest_hop": 1, "migration_barrier_eV": {"r²SCAN": 0.13, "PBEsol": 0.09, "RPBE": 0.11}}, "lowest_route_along_[11-2]": {"hops_in_a_repeat": 13, "repeat_A": {"[1-10]": 7.58, "[11-2]": 13.14}, "highest_hop": 5, "migration_barrier_eV": {"r²SCAN": 0.54, "PBEsol": 0.58, "RPBE": 0.45}}}], "result": {"in the perfect crystal": {"carried_in_r²SCAN_by": "H as an interstitial", "activation_energy_eV": {"r²SCAN": 0.36, "PBEsol": 0.4, "RPBE": 0.31}}, "along [1-10]": {"carried_in_r²SCAN_by": "H as an interstitial", "activation_energy_eV": {"r²SCAN": 0.13, "PBEsol": 0.09, "RPBE": 0.11}}, "along [11-2]": {"carried_in_r²SCAN_by": "H as an interstitial", "activation_energy_eV": {"r²SCAN": 0.54, "PBEsol": 0.58, "RPBE": 0.45}}, "segregation_energy_eV_negative_if_bound": {"r²SCAN": -0.12, "PBEsol": -0.08, "RPBE": -0.09}, "easiest_top_over_the_lowest_state_in_the_perfect_crystal_eV": {"r²SCAN": 0.01, "PBEsol": 0.01, "RPBE": 0.02}, "easiest_direction_less_the_perfect_crystal_eV": {"r²SCAN": -0.23, "PBEsol": -0.31, "RPBE": -0.2}, "agreement": "The methods agree on the sign. In r²SCAN, PBEsol and RPBE the activation energy is lower along the boundary. They span 0.11 eV, or 35% of the largest.", "with_the_segregation_energy_counted": {"about": "That difference plus the segregation energy is the change in the activation energy of the flux of H, while it's dilute and in equilibrium with the perfect crystal. A strongly bound one soon fills its sites, and then gains less.", "easiest_direction_less_the_perfect_crystal_eV": {"r²SCAN": -0.35, "PBEsol": -0.39, "RPBE": -0.29}, "agreement": "The methods agree on the sign. In r²SCAN, PBEsol and RPBE that flux has a lower activation energy along the boundary. They span 0.10 eV, or 26% of the largest."}, "log10_rates": {"about": "The common logarithm of (kT/h) exp(−E/kT), per second, with that activation energy as E. The prefactor is assumed, and entropies and correlation are left out, so it may be off by a few powers of ten.", "at_100_C": {"easiest direction": {"r²SCAN": 11.1, "PBEsol": 11.7, "RPBE": 11.4, "spread": 0.6}, "perfect crystal": {"r²SCAN": 8.0, "PBEsol": 7.5, "RPBE": 8.7, "spread": 1.2}}, "at_400_C": {"easiest direction": {"r²SCAN": 12.2, "PBEsol": 12.5, "RPBE": 12.3, "spread": 0.3}, "perfect crystal": {"r²SCAN": 10.5, "PBEsol": 10.2, "RPBE": 10.8, "spread": 0.6}}}}, "structures": {"of": "H as an interstitial, at the boundary, relaxed in r²SCAN", "cell_A": [[7.5851, 0.0, 0.0], [0.0, 13.1378, 0.0], [0.0, 6.1468, 25.0538]], "boundary_at_z_A": 12.53, "symbols": "Cu Cu Cu Cu Cu Cu Cu Cu Cu Cu Cu Cu Cu Cu Cu Cu Cu Cu Cu Cu Cu Cu Cu Cu Cu Cu Cu Cu Cu Cu Cu Cu Cu Cu Cu Cu Cu Cu Cu Cu Cu Cu Cu Cu Cu Cu Cu Cu Cu Cu Cu Cu Cu Cu Cu Cu Cu Cu Cu Cu Cu Cu Cu Cu Cu Cu Cu Cu Cu Cu Cu Cu Cu Cu Cu Cu Cu Cu Cu Cu Cu Cu Cu Cu Cu Cu Cu Cu Cu Cu Cu Cu Cu Cu Cu Cu Cu Cu Cu Cu Cu Cu Cu Cu Cu Cu Cu Cu Cu Cu Cu Cu Cu Cu Cu Cu Cu Cu Cu Cu Cu Cu Cu Cu Cu Cu Cu Cu Cu Cu Cu Cu Cu Cu Cu Cu Cu Cu Cu Cu Cu Cu Cu Cu Cu Cu Cu Cu Cu Cu Cu Cu Cu Cu Cu Cu Cu Cu Cu Cu Cu Cu Cu Cu Cu Cu Cu Cu Cu Cu Cu Cu Cu Cu Cu Cu Cu Cu Cu Cu Cu Cu Cu Cu Cu Cu Cu Cu Cu Cu Cu Cu Cu Cu Cu Cu Cu Cu Cu Cu Cu Cu Cu Cu Cu Cu Cu Cu Cu Cu Cu Cu Cu Cu Cu Cu H", "lowest_form_A": [[1.9, 10.55, 0.31], [0.63, 3.9, 0.61], [0.63, 8.4, 0.72], [0.63, 12.74, 0.75], [1.9, 6.12, 0.78], [1.9, 1.79, 0.84], [0.63, 15.67, 23.06], [1.9, 9.43, 23.23], [0.63, 18.06, 23.55], [0.63, 11.55, 23.76], [1.9, 13.73, 23.87], [0.63, 7.41, 23.9], [4.42, 10.55, 0.31], [3.16, 3.9, 0.61], [3.16, 8.4, 0.72], [3.16, 12.74, 0.75], [4.42, 6.12, 0.78], [4.42, 1.79, 0.84], [3.16, 15.67, 23.06], [4.42, 9.43, 23.23], [3.16, 18.06, 23.55], [3.16, 11.55, 23.76], [4.42, 13.73, 23.87], [3.16, 7.41, 23.9], [6.95, 10.55, 0.31], [5.69, 3.9, 0.61], [5.69, 8.4, 0.72], [5.69, 12.74, 0.75], [6.95, 6.12, 0.78], [6.95, 1.79, 0.84], [5.69, 15.67, 23.06], [6.95, 9.43, 23.23], [5.69, 18.06, 23.55], [5.69, 11.55, 23.76], [6.95, 13.73, 23.87], [5.69, 7.41, 23.9], [0.63, 9.9, 2.62], [1.9, 12.02, 2.74], [1.9, 7.66, 2.76], [1.9, 3.29, 2.79], [0.63, 5.44, 2.8], [0.63, 1.08, 2.84], [1.9, 9.14, 4.74], [0.64, 11.31, 4.78], [0.64, 6.93, 4.81], [1.9, 13.49, 4.85], [0.64, 2.55, 4.86], [1.9, 4.73, 4.87], [0.64, 8.4, 6.83], [1.9, 10.58, 6.84], [0.64, 12.78, 6.87], [1.9, 6.21, 6.89], [1.9, 1.82, 6.92], [0.64, 4.0, 6.95], [1.9, 12.05, 8.88], [1.9, 7.7, 8.9], [0.64, 9.84, 8.92], [0.64, 5.48, 8.94], [0.64, 14.24, 8.98], [1.91, 3.25, 9.04], [0.64, 11.33, 10.89], [0.64, 7.02, 10.93], [1.91, 13.48, 10.96], [1.91, 4.76, 10.96], [1.91, 9.22, 11.1], [0.61, 15.69, 11.27], [1.91, 11.88, 12.89], [0.64, 5.56, 12.89], [1.9, 7.73, 13.01], [1.91, 14.38, 13.23], [0.64, 9.85, 13.54], [1.9, 3.67, 13.87], [0.64, 12.77, 14.73], [1.9, 6.1, 14.88], [0.63, 15.14, 15.3], [1.9, 8.51, 15.32], [1.9, 10.9, 15.75], [0.63, 4.34, 15.99], [1.9, 13.43, 16.73], [0.64, 6.89, 16.83], [0.64, 9.28, 17.35], [1.9, 15.83, 17.38], [0.64, 11.65, 17.9], [1.9, 5.12, 18.03], [0.64, 14.16, 18.77], [1.9, 7.62, 18.88], [0.64, 16.59, 19.42], [1.9, 9.99, 19.42], [1.9, 12.39, 19.94], [0.63, 5.85, 20.07], [1.9, 14.95, 20.84], [0.63, 8.38, 21.02], [0.63, 10.77, 21.46], [1.9, 17.28, 21.51], [0.64, 13.16, 21.9], [1.9, 6.53, 22.05], [3.16, 9.9, 2.62], [4.43, 12.03, 2.74], [4.43, 7.66, 2.76], [4.43, 3.29, 2.79], [3.16, 5.44, 2.8], [3.16, 1.08, 2.84], [4.43, 9.14, 4.75], [3.16, 11.31, 4.78], [3.16, 6.93, 4.81], [4.43, 13.5, 4.85], [3.17, 2.55, 4.86], [4.43, 4.73, 4.88], [3.17, 8.41, 6.83], [4.43, 10.58, 6.85], [3.17, 12.78, 6.87], [4.43, 6.21, 6.89], [4.43, 1.82, 6.93], [3.17, 4.0, 6.95], [4.43, 12.05, 8.89], [4.43, 7.7, 8.9], [3.17, 9.84, 8.92], [3.17, 5.48, 8.94], [3.17, 14.24, 8.98], [4.43, 3.25, 9.07], [3.17, 11.33, 10.89], [3.17, 7.02, 10.93], [4.44, 13.51, 10.98], [4.43, 4.74, 10.98], [4.43, 9.22, 11.1], [3.2, 15.69, 11.27], [4.43, 11.87, 12.88], [3.17, 5.56, 12.89], [4.44, 7.73, 13.01], [4.46, 14.38, 13.23], [3.17, 9.85, 13.54], [4.44, 3.63, 13.76], [3.17, 12.76, 14.73], [4.43, 6.1, 14.87], [3.18, 15.14, 15.3], [4.43, 8.51, 15.32], [4.43, 10.9, 15.75], [3.17, 4.34, 15.99], [4.43, 13.43, 16.73], [3.17, 6.89, 16.83], [3.17, 9.28, 17.35], [4.43, 15.83, 17.39], [3.16, 11.65, 17.9], [4.43, 5.12, 18.03], [3.17, 14.16, 18.77], [4.43, 7.62, 18.88], [3.16, 16.59, 19.42], [4.43, 9.99, 19.42], [4.43, 12.39, 19.94], [3.16, 5.85, 20.07], [4.43, 14.95, 20.84], [3.16, 8.38, 21.02], [3.16, 10.77, 21.46], [4.42, 17.28, 21.51], [3.16, 13.16, 21.9], [4.42, 6.53, 22.05], [5.69, 9.9, 2.62], [6.95, 12.03, 2.74], [6.96, 7.66, 2.76], [6.96, 3.29, 2.79], [5.69, 5.44, 2.8], [5.69, 1.08, 2.84], [6.96, 9.14, 4.75], [5.69, 11.31, 4.78], [5.69, 6.93, 4.81], [6.96, 13.5, 4.85], [5.69, 2.55, 4.87], [6.96, 4.73, 4.88], [5.69, 8.41, 6.83], [6.96, 10.58, 6.85], [5.69, 12.78, 6.87], [6.96, 6.21, 6.89], [6.96, 1.82, 6.93], [5.69, 3.99, 6.96], [6.96, 12.05, 8.89], [6.96, 7.7, 8.9], [5.7, 9.84, 8.93], [5.7, 5.48, 8.94], [5.7, 14.24, 8.98], [6.96, 3.25, 9.07], [5.7, 11.33, 10.89], [5.7, 7.01, 10.93], [6.96, 13.51, 10.98], [6.96, 4.74, 10.98], [6.96, 9.22, 11.1], [5.7, 15.72, 11.4], [6.96, 11.88, 12.88], [5.7, 5.55, 12.89], [6.96, 7.73, 13.01], [6.96, 14.38, 13.23], [5.7, 9.86, 13.54], [6.95, 3.63, 13.76], [5.7, 12.75, 14.74], [6.96, 6.1, 14.87], [5.7, 15.14, 15.29], [6.96, 8.51, 15.32], [6.96, 10.9, 15.75], [5.69, 4.34, 15.97], [6.96, 13.43, 16.73], [5.7, 6.88, 16.83], [5.69, 9.28, 17.35], [6.96, 15.83, 17.38], [5.69, 11.65, 17.9], [6.96, 5.12, 18.03], [5.69, 14.16, 18.78], [6.96, 7.62, 18.88], [5.69, 16.59, 19.43], [6.96, 9.99, 19.42], [6.96, 12.39, 19.94], [5.69, 5.85, 20.07], [6.96, 14.95, 20.84], [5.69, 8.38, 21.02], [5.69, 10.77, 21.45], [6.95, 17.28, 21.51], [5.69, 13.16, 21.9], [6.95, 6.53, 22.05], [1.91, 15.88, 12.38]], "top_of_the_easiest_route_A": [[1.9, 10.55, 0.31], [0.63, 3.9, 0.61], [0.63, 8.4, 0.72], [0.63, 12.74, 0.75], [1.9, 6.12, 0.78], [1.9, 1.79, 0.84], [0.63, 15.67, 23.06], [1.9, 9.43, 23.23], [0.63, 18.06, 23.55], [0.63, 11.55, 23.76], [1.9, 13.73, 23.87], [0.63, 7.41, 23.9], [4.42, 10.55, 0.31], [3.16, 3.9, 0.61], [3.16, 8.4, 0.72], [3.16, 12.74, 0.75], [4.42, 6.12, 0.78], [4.42, 1.79, 0.84], [3.16, 15.67, 23.06], [4.42, 9.43, 23.23], [3.16, 18.06, 23.55], [3.16, 11.55, 23.76], [4.42, 13.73, 23.87], [3.16, 7.41, 23.9], [6.95, 10.55, 0.31], [5.69, 3.9, 0.61], [5.69, 8.4, 0.72], [5.69, 12.74, 0.75], [6.95, 6.12, 0.78], [6.95, 1.79, 0.84], [5.69, 15.67, 23.06], [6.95, 9.43, 23.23], [5.69, 18.06, 23.55], [5.69, 11.55, 23.76], [6.95, 13.73, 23.87], [5.69, 7.41, 23.9], [0.64, 9.9, 2.62], [1.9, 12.03, 2.74], [1.9, 7.67, 2.76], [1.9, 3.3, 2.79], [0.64, 5.45, 2.81], [0.64, 1.09, 2.83], [1.91, 9.15, 4.74], [0.64, 11.32, 4.77], [0.64, 6.94, 4.82], [1.91, 13.51, 4.83], [0.64, 2.57, 4.86], [1.91, 4.74, 4.89], [0.65, 8.42, 6.83], [1.91, 10.6, 6.82], [0.65, 12.8, 6.84], [1.91, 6.22, 6.91], [1.91, 1.85, 6.92], [0.64, 4.01, 6.98], [1.92, 12.09, 8.83], [1.91, 7.72, 8.92], [0.65, 9.87, 8.89], [0.65, 5.5, 8.96], [0.65, 14.27, 8.96], [1.91, 3.26, 9.1], [0.65, 11.42, 10.79], [0.66, 7.04, 10.96], [1.92, 13.57, 10.95], [1.91, 4.77, 11.0], [1.94, 9.26, 11.08], [0.65, 15.76, 11.43], [1.91, 11.84, 12.83], [0.64, 5.57, 12.91], [1.91, 7.76, 13.04], [1.92, 14.34, 13.22], [0.64, 9.9, 13.75], [1.91, 3.6, 13.71], [0.65, 12.71, 14.71], [1.9, 6.1, 14.89], [0.65, 15.11, 15.26], [1.92, 8.48, 15.38], [1.91, 10.89, 15.82], [0.64, 4.31, 15.94], [1.91, 13.41, 16.71], [0.64, 6.86, 16.86], [0.64, 9.27, 17.39], [1.9, 15.81, 17.35], [0.64, 11.65, 17.92], [1.9, 5.09, 18.01], [0.64, 14.15, 18.76], [1.9, 7.61, 18.9], [0.64, 16.57, 19.41], [1.9, 9.99, 19.44], [1.9, 12.39, 19.96], [0.63, 5.82, 20.06], [1.9, 14.94, 20.83], [0.64, 8.38, 21.03], [0.63, 10.77, 21.46], [1.9, 17.27, 21.5], [0.64, 13.17, 21.9], [1.9, 6.52, 22.05], [3.17, 9.9, 2.62], [4.43, 12.03, 2.74], [4.43, 7.67, 2.76], [4.43, 3.3, 2.79], [3.16, 5.45, 2.81], [3.16, 1.09, 2.83], [4.44, 9.15, 4.74], [3.17, 11.32, 4.77], [3.17, 6.94, 4.82], [4.44, 13.51, 4.83], [3.17, 2.57, 4.86], [4.43, 4.74, 4.89], [3.18, 8.42, 6.84], [4.44, 10.6, 6.84], [3.18, 12.8, 6.84], [4.44, 6.22, 6.91], [4.44, 1.85, 6.92], [3.17, 4.01, 6.98], [4.45, 12.1, 8.83], [4.44, 7.72, 8.92], [3.18, 9.87, 8.91], [3.18, 5.5, 8.97], [3.18, 14.28, 8.96], [4.44, 3.27, 9.1], [3.2, 11.4, 10.82], [3.18, 7.06, 10.96], [4.45, 13.57, 10.96], [4.44, 4.77, 11.0], [4.46, 9.29, 11.14], [3.18, 15.76, 11.43], [4.44, 11.85, 12.83], [3.17, 5.57, 12.91], [4.43, 7.76, 13.04], [4.44, 14.35, 13.22], [3.19, 9.88, 13.68], [4.43, 3.61, 13.71], [3.17, 12.7, 14.7], [4.43, 6.11, 14.89], [3.17, 15.11, 15.26], [4.45, 8.49, 15.37], [4.44, 10.89, 15.82], [3.17, 4.31, 15.94], [4.43, 13.41, 16.7], [3.17, 6.86, 16.86], [3.17, 9.27, 17.39], [4.43, 15.81, 17.35], [3.16, 11.65, 17.92], [4.43, 5.09, 18.01], [3.17, 14.14, 18.76], [4.43, 7.61, 18.9], [3.17, 16.57, 19.41], [4.43, 9.99, 19.44], [4.43, 12.39, 19.95], [3.16, 5.82, 20.06], [4.43, 14.94, 20.83], [3.16, 8.38, 21.03], [3.16, 10.77, 21.46], [4.42, 17.27, 21.5], [3.17, 13.17, 21.9], [4.42, 6.52, 22.05], [5.7, 9.9, 2.62], [6.96, 12.03, 2.74], [6.96, 7.67, 2.76], [6.96, 3.3, 2.79], [5.69, 5.45, 2.81], [5.69, 1.09, 2.83], [6.96, 9.15, 4.74], [5.7, 11.32, 4.77], [5.7, 6.94, 4.82], [6.96, 13.51, 4.83], [5.7, 2.57, 4.86], [6.96, 4.74, 4.89], [5.7, 8.42, 6.84], [6.97, 10.6, 6.83], [5.7, 12.8, 6.84], [6.97, 6.22, 6.91], [6.97, 1.85, 6.92], [5.7, 4.01, 6.98], [6.97, 12.1, 8.84], [6.98, 7.72, 8.92], [5.71, 9.87, 8.92], [5.71, 5.5, 8.97], [5.71, 14.28, 8.96], [6.97, 3.26, 9.1], [5.7, 11.4, 10.83], [5.71, 7.06, 10.96], [6.97, 13.58, 10.95], [6.97, 4.77, 11.01], [6.98, 9.26, 11.1], [5.71, 15.75, 11.42], [6.96, 11.87, 12.83], [5.7, 5.57, 12.91], [6.96, 7.76, 13.04], [6.98, 14.35, 13.22], [5.7, 9.88, 13.64], [6.96, 3.61, 13.72], [5.7, 12.71, 14.71], [6.96, 6.1, 14.89], [5.7, 15.11, 15.26], [6.96, 8.49, 15.37], [6.96, 10.89, 15.82], [5.69, 4.31, 15.94], [6.96, 13.41, 16.71], [5.7, 6.86, 16.86], [5.7, 9.27, 17.39], [6.96, 15.81, 17.36], [5.7, 11.65, 17.92], [6.96, 5.09, 18.01], [5.7, 14.14, 18.76], [6.96, 7.61, 18.9], [5.69, 16.57, 19.41], [6.96, 9.99, 19.44], [6.96, 12.39, 19.96], [5.69, 5.82, 20.06], [6.96, 14.94, 20.83], [5.69, 8.38, 21.03], [5.69, 10.77, 21.46], [6.95, 17.27, 21.5], [5.69, 13.17, 21.9], [6.95, 6.52, 22.05], [0.88, 10.31, 12.06]]}, "run_times": ["search for forms and paths on the learned potential PET-MAD, 17 runs (108 to 217 atoms): 2 to 542 s each on 8 vCPUs (AMD EPYC, AMD EPYC 9755, Intel Xeon).", "search for forms and paths on the learned potential PET-MAD (217 atoms): 11,090 s on 16 vCPUs (AMD EPYC 9755).", "force constants on the learned potential PET-MAD, from which DFT's optimiser starts, 24 runs (216 to 217 atoms): 93 to 289 s each on 8 vCPUs (AMD EPYC 9755).", "r²SCAN relaxations of forms, paths and saddles in the DFT code, 31 runs (216 to 217 atoms): 11 to 140 s each on one H100.", "r²SCAN single point, with a search for lower electronic states, in the DFT code, 18 runs (108 to 217 atoms): 42 to 97 s each on one H100.", "PBEsol stresses of the perfect crystal, for its lattice, in the DFT code (1 atoms): 4 s on 16 vCPUs (AMD EPYC).", "PBEsol single point, with a search for lower electronic states, in the DFT code, 9 runs (108 to 217 atoms): 22 to 39 s each on one H100.", "RPBE stresses of the perfect crystal, for its lattice, in the DFT code (1 atoms): 5 s on 16 vCPUs (AMD EPYC).", "RPBE single point, with a search for lower electronic states, in the DFT code, 9 runs (108 to 217 atoms): 26 to 51 s each on one H100.", "r²SCAN single point, with a search for lower electronic states, in the DFT code (216 atoms): 646 s on 32 vCPUs (AMD EPYC).", "r²SCAN relaxations of forms, paths and saddles in the DFT code, 4 runs (108 to 109 atoms): 180 to 434 s each on 8 vCPUs (AMD EPYC, AMD EPYC 9755).", "r²SCAN single point, with a search for lower electronic states, in the DFT code, 4 runs (108 to 109 atoms): 494 to 592 s each on 16 vCPUs (AMD EPYC).", "PBEsol single point, with a search for lower electronic states, in the DFT code, 2 runs (109 atoms): 425 to 431 s each on 16 vCPUs (AMD EPYC 9755).", "RPBE single point, with a search for lower electronic states, in the DFT code, 2 runs (109 atoms): 459 to 917 s each on 16 vCPUs (Intel Xeon 6975P-C, Intel Xeon Platinum 8375C)."]}